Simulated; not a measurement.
{"formula": "ScNi2In", "space_group": "Fm-3m", "property": "phonon-limited electrical resistivity", "method": {"name": "Harmonic phonons and their coupling to the electrons by linear response in r²SCAN, without spin–orbit coupling, and then the Boltzmann equation, whose result our own script scales to the converged plasma energy", "program": "dft", "known_error": "In our tests it gave 0.35 to 1.6 times the measured resistivities of 37 compounds, and typically 0.85 times."}, "notes": ["The mesh of phonons stands for a supercell 13 Å wide. The electrons' smearing of 0.4 eV, with which the phonons were calculated, can hide a weak charge-density wave. For the sums over the Fermi surface, the phonons and their coupling were interpolated onto a much denser mesh.", "The wire is a square one along an edge of the cubic cell, whose walls scatter every electron diffusely. Wires in other directions may differ: in our two tests on cubic metals, they gave up to 7% more in NiAl, and about twice as much in ReO₃.", "In our tests on 20 superconductors, λ in r²SCAN was typically 1.5 times the value inferred from experiment."], "caution": "Some of these results are doubtful; see the notes after them.", "structure": {"cell": {"a": 6.221}, "sites": [["Sc", "4a", 0, 0, 0], ["Ni", "8c", 0.25, 0.25, 0.25], ["In", "4b", 0.5, 0.5, 0.5]], "relaxed_in": "r²SCAN", "starting_structure": "a calculated one from the Materials Project"}, "values": {"resistivity_300K_microohm_cm": 14, "resistivity_rise_300K_percent_per_K": 0.35, "resistivity_77K_microohm_cm": 2.6, "resistivity_of_8nm_wire_along_best_of_three_axes_300K_microohm_cm": 22, "current_weighted_mean_free_path_300K_nm": 6.9, "drude_lifetime_300K_fs": 12, "electronic_thermal_conductivity_by_wiedemann_franz_300K_W_per_m_K": 51, "plasma_energy_eV": 5.4, "root_mean_square_fermi_speed_1e6_m_per_s": 0.53, "states_of_both_spins_at_fermi_level_per_eV_per_atom": 0.58, "electron_phonon_coupling_lambda": 0.33, "transport_electron_phonon_coupling": 0.37, "phonon_energy_below_which_half_of_the_transport_coupling_lies_meV": 13, "phonon_energy_below_which_half_of_the_resistivity_at_77K_lies_meV": 12}, "ground_state": {"method": "r²SCAN", "program": "dft", "energy_above_hull_meV_per_atom": 7, "magnetic_order": "none"}, "notes_on_the_results": {"notes": ["In μΩ cm, the resistivity is 1207 times the transport coupling, λ_tr, over the square of the plasma energy in eV, times 0.97 for how fully 300 K excites the phonons, and times 0.97 for the rest: the current favours the states that scatter least, and the bands change within kT of the Fermi level. The rise with temperature and the value at 77 K are by Ziman's formula, which at 77 K lay 10 to 80% above the full Boltzmann equation in our tests.", "The mean free path isn't scaled to the converged plasma energy, and its convergence with the mesh for the Fermi surface wasn't checked. With an eighth of the points on the mesh for the Fermi surface, the resistivity comes out 2% lower, and the wire's differs by 2%. The full mesh's density of states is within 3% of the converged one. The phonons' own mesh wasn't refined. The phonons were calculated directly at none of the wavevectors that would double the primitive cell, so an instability there could be missed."]}, "run_times": {"this_property": ["r²SCAN single point (4 atoms, 6×6×6 k-mesh): 6 s on 4 vCPUs (AMD EPYC).", "r²SCAN relaxation, 2 runs (4 atoms, 4 steps): 7 s (9×9×9 k-mesh) and 11 s (15×15×15 k-mesh) on 4 vCPUs (AMD EPYC).", "r²SCAN DFPT electron–phonon coupling with its ground state, Boltzmann resistivity and Eliashberg equations (4 atoms, 9×9×9 k-mesh, 3×3×3 q-mesh, 22×22×22 fine k- and q-mesh): 7.7 min on 16 vCPUs (Intel Xeon).", "Together these used 2.1 vCPU-hours."]}}